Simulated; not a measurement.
{"formula": "Zr3GeO8", "space_group": "I-42m", "property": "elastic stiffness", "method": {"name": "r²SCAN, from the stresses under strains of about 1% with the atoms relaxed, at 0 K", "program": "dft", "known_error": "In our tests of r²SCAN on semiconductors and insulators without moments, the bulk modulus was typically 6% from the measured one (167 crystals), and the shear modulus 4%, mostly too high (57)."}, "notes": ["The constants are the independent ones, in Voigt's notation, with x along a and y in the plane of a and b.", "The first three moduli are a polycrystal's, as Hill's means of Reuss's and Voigt's bounds, and they give the sound speeds and the Debye temperature. The hydrostatic bulk modulus is a single crystal's, in the limit of zero pressure. The minimum conductivity is Cahill's estimate of what vibrations alone would carry in the same solid fully disordered, at high temperature, and isn't the crystal's.", "An elastically stable crystal can still have unstable vibrations.", "The remaining notes are on the crystal's structure and ground state.", "The gap in r²SCAN is typically 20 to 30% too narrow, by our tests."], "caution": "Some of these results are doubtful; see the notes after them.", "structure": {"cell": {"a": 5.015, "c": 10.493}, "sites": [["Zr", "2a", 0, 0, 0], ["Zr", "4d", 0, 0.5, 0.25], ["Ge", "2b", 0, 0, 0.5], ["O", "8i", 0.1961, 0.1961, 0.1598], ["O", "8i", 0.2132, 0.2132, 0.4113]], "relaxed_in": "r²SCAN", "starting_structure": "a measured one from the Crystallography Open Database"}, "values": {"bulk_modulus_GPa": 219, "shear_modulus_GPa": 64.1, "young_modulus_GPa": 175, "poisson_ratio": 0.37, "elastically_stable": true, "elastic_constants_GPa": {"C11": 394, "C12": 195, "C13": 118, "C33": 340, "C44": 28.3, "C66": 99.3}, "density_g_per_cm3": 5.97, "hydrostatic_bulk_modulus_GPa": 216, "bulk_modulus_bounds_GPa": [216, 221], "shear_modulus_bounds_GPa": [50.7, 77.6], "universal_anisotropy_index": 2.7, "bulk_over_shear_modulus": 3.41, "young_moduli_along_x_y_z_GPa": [286, 286, 292], "linear_compressibilities_along_x_y_z_per_TPa": [1.29, 1.29, 2.05], "longitudinal_sound_speed_km_per_s": 7.14, "transverse_sound_speed_km_per_s": 3.28, "mean_sound_speed_km_per_s": 3.69, "debye_temperature_K": 495, "minimum_lattice_thermal_conductivity_W_per_m_K": 1.5}, "ground_state": {"method": "r²SCAN", "program": "dft", "energy_above_hull_meV_per_atom": 2, "magnetic_order": "none"}, "notes_on_the_results": {"notes": ["The crystal is so anisotropic that its polycrystal's shear modulus, and what follows from that, is only a rough guide."]}, "run_times": {"this_property": ["r²SCAN relaxation in a fixed cell for the elastic constants, 2 runs (12 atoms, 128 k-points, 6 steps): 17 to 40 s each on 16 vCPUs (AMD EPYC).", "r²SCAN relaxation in a fixed cell for the elastic constants, 3 runs (12 atoms, 128 k-points): from 17 s (3 steps) to 37 s (6 steps) on 4 vCPUs (AMD EPYC), summing to 89 s.", "Together these used 21 vCPU-minutes."]}}